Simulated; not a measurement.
{"formula": "BaBiO2Cl", "space_group": "Cmcm", "property": "Bader charges", "method": {"name": "r²SCAN, with Bader's analysis of the density", "program": "our DFT code", "known_error": "In our tests on over 100 crystals, our DFT code's and VASP's mean charges of an element differed by 0.01 e in the median, and by about 0.3 e at most, in perchlorates, where our DFT code's match a calculation with all the electrons."}, "notes": ["A Bader charge is not an oxidation state: in a salt it's usually smaller, and in an alloy it also counts how the atoms share the space.", "Our own script averages the atoms' charges, and gives any maximum of the density on a bond between two like atoms of a non-metal or metalloid to those atoms.", "The values leave out spin–orbit coupling.", "The remaining notes are on the crystal's structure and ground state.", "With spin–orbit coupling a gap in r²SCAN is usually too narrow, so it needn't be nearer the real one than the gap without."], "structure": {"cell": {"a": 5.919, "b": 13.066, "c": 5.712}, "sites": [["Ba", "4c", 0, 0.1186, 0.25], ["Bi", "4c", 0, 0.4244, 0.25], ["O", "8e", 0.2743, 0, 0], ["Cl", "4c", 0, 0.7535, 0.25]], "relaxed_in": "r²SCAN", "starting_structure": "a calculated one from the Materials Project"}, "values": {"mean_charges_e": {"Ba": 1.61, "Bi": 1.79, "O": -1.28, "Cl": -0.84}, "mean_basin_volumes_Å3": {"Ba": 25.2, "Bi": 22.5, "O": 14.9, "Cl": 32.9}}, "ground_state": {"method": "r²SCAN", "program": "our DFT code", "energy_above_hull_meV_per_atom": 0, "magnetic_order": "none"}, "notes_on_the_results": {"notes": ["The remaining notes are on the crystal's structure and ground state.", "Without spin–orbit coupling, a wide gap in r²SCAN of an oxide of Bi is typically within about 10% of the measured edge of absorption."]}, "run_times": {"this_property": ["Our DFT code, r²SCAN single point with Bader charges (10 atoms, 200 k-points): 12 s on 4 vCPUs (AMD EPYC)."]}}